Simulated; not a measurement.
{"formula": "Mg4Ni3In8", "space_group": "P-4m2", "property": "plasma frequency and Fermi velocity", "method": {"name": "r²SCAN", "program": "The DFT code and BoltzTraP2 26.3.1", "known_error": "In our tests on 28 metals, its plasma frequencies missed the measured ones by 13% in the median and were mostly too high, most of all in the magnets Fe and FeSn, at 1.7 and 2.6 times the measured."}, "notes": ["BoltzTraP2 interpolated the bands from 3157 irreducible k-points. The sums over the Fermi surface are at 300 K, without spin–orbit coupling. The plasma frequency is Drude's, unscreened. All electrons are taken to have one mean free path λ, which isn't calculated. Correlations that make electrons heavier are left out."], "structure": {"cell": {"a": 4.373, "c": 16.128}, "sites": [["Mg", "2g", 0, 0.5, 0.1012], ["Mg", "2g", 0, 0.5, 0.5993], ["Ni", "1a", 0, 0, 0], ["Ni", "1b", 0.5, 0.5, 0], ["Ni", "1c", 0.5, 0.5, 0.5], ["In", "2e", 0, 0, 0.2574], ["In", "2f", 0.5, 0.5, 0.2497], ["In", "2g", 0, 0.5, 0.4159], ["In", "2g", 0, 0.5, 0.9109]], "relaxed_in": "r²SCAN", "starting_structure": "a calculated one from the Alexandria database"}, "values": {"plasma_frequency_eV": 5.81, "rms_fermi_velocity_1e5_m_per_s": 7.61, "resistivity_times_mean_free_path_1e-16_ohm_m2": 12.4, "lowest_plasma_frequency_eV": 4.84, "highest_plasma_frequency_eV": 6.23, "resistivity_times_mean_free_path_along_best_axis_1e-16_ohm_m2": 11.0, "resistivity_times_mean_free_path_along_worst_axis_1e-16_ohm_m2": 16.6}, "ground_state": {"method": "r²SCAN", "program": "dft", "energy_above_hull_meV_per_atom": 77, "magnetic_order": "none"}, "notes_on_the_results": {"notes": ["The plasma frequency is 6.23 eV in the ab plane and 4.84 along c, with a root mean square of 5.81. On their own k-mesh, these sums have 0.46 states per eV and atom at the Fermi level.", "The resistivity times λ is 11.0 × 10⁻¹⁶ Ω m² in the ab plane and 16.6 along c, with a harmonic mean of 12.4."]}, "run_times": {"this_property": ["r²SCAN single point with band energies, 13 runs (15 atoms, 243 k-points): from 9 s (bands at 40 k-points) to 3.1 min (bands at 1,144 k-points) on 16 vCPUs, summing to 13 min.", "BoltzTraP2, band interpolation and Boltzmann transport, 6 runs (15 atoms): from 5 s (12 bands, 40 irreducible k-points) to 94 s (13 bands, 3,157 irreducible k-points) on 4 vCPUs (AMD EPYC), summing to 2.5 min.", "Together these used 3.5 vCPU-hours."]}}